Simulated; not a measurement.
{"series": "Ru(dmbd)(CO)3* + O* → Ru(dmbd)(CO)2* + CO2* (dmbd is 2,3-dimethylbutadiene, C6H10) on Ru(10-15)", "what_changes": "the layer that covers the face", "about": "These values are gathered from the members' own records, and the series may have further members that aren't given here. A pair of members is compared in the methods that have both. The methods disagree on it if two put it in opposite orders, each by more than any stated margin, and it's otherwise too close to tell if one is within that margin. Signs are counted likewise. A percentage is null where the mean size is within the margin. Agreement between methods doesn't show that they're right.", "quantities": [{"quantity": "the top above the reactants, in eV", "methods_and_checks": ["Plane-wave PAW DFT. rev-vdW-DF2 made the structures and vibrations, from starts that learned potentials proposed, and r²SCAN+rVV10, optB88-vdW and RPBE are single points on those structures. optB88-vdW is close kin to rev-vdW-DF2, so their agreement shows little. RPBE has no dispersion, so it binds large fragments too weakly, to the slab and to each other. A star marks what is adsorbed. Energies are electronic, with no zero-point energy unless they say so. PET-MAD ran with D3 dispersion. A covered cell keeps its whole layer, and no barrier to getting through that is counted. Against 15 barriers of small molecules on Ru, Rh, Ir and NiAl, derived from measurements (three are those of functionals that match molecular beams, one of them RPBE), the mean absolute error was 0.41 eV (46% of the mean size) in rev-vdW-DF2, 0.50 (55%) in r²SCAN+rVV10, 0.35 (39%) in optB88-vdW and 0.16 (18%) in RPBE. On average rev-vdW-DF2 put the 7 from the gas 0.56 eV (77%) too low, the 5 splittings on the surface 0.29 eV (31%) too low and the 3 recombinations 0.28 eV (22%) too high. In rev-vdW-DF2, 29 differences between them of over 0.2 eV (0.87 on average) were 58% off, and 86% had the right sign. So rev-vdW-DF2 missed our pass mark (0.2 eV and 25%, with differences under 50% off and 85% right in sign). RPBE met it. Trends between faces are barely tested. No measured case had a halogen, a precursor or a large ligand, or was on Mo or a silicide. That check is of clean faces. Among spectators only two values were checked, water's binding among O on Ru and CO's barrier to burning among O on Rh (with 0.44 of a layer, against the measured 0.5), and the mean absolute error was 0.18 eV (20% of the mean size) in rev-vdW-DF2, 0.33 (37%) in r²SCAN+rVV10, 0.18 (21%) in optB88-vdW and 0.27 (30%) in RPBE. These are too few for a pass."], "members": [{"member": "none", "note": "On the lowest proposed path DFT couldn't converge this step's saddle, so the barrier is only an estimate, which may be too high or too low.", "rev-vdW-DF2": 1.41, "r²SCAN+rVV10": 1.55, "optB88-vdW": 1.41, "RPBE": 1.35}, {"member": "O*, 10 in the cell, or 5.9 a nm²", "note": "Its own record lists doubts. ", "rev-vdW-DF2": 1.15, "r²SCAN+rVV10": 1.13, "optB88-vdW": 1.13, "RPBE": 1.34}], "agreement": {"margin": 0.05, "all methods but RPBE": {"on_each_member's_sign": {"agree": 2, "disagree": 0}, "on_each_pair's_order": {"agree": 1, "disagree": 0}}, "all methods": {"on_each_member's_sign": {"agree": 2, "disagree": 0}, "on_each_pair's_order": {"agree": 0, "disagree": 0, "too_close_to_tell": 1}}, "r²SCAN+rVV10 against rev-vdW-DF2": {"on_each_member's_sign": {"agree": 2, "disagree": 0}, "on_each_pair's_order": {"agree": 1, "disagree": 0}, "mean_difference": 0.06, "mean_absolute_difference_as_percent_of_the_mean_size": 6.3, "mean_absolute_difference_in_changes_between_members_as_percent_of_their_mean_size": 61.5}, "optB88-vdW against rev-vdW-DF2": {"on_each_member's_sign": {"agree": 2, "disagree": 0}, "on_each_pair's_order": {"agree": 1, "disagree": 0}, "mean_difference": -0.01, "mean_absolute_difference_as_percent_of_the_mean_size": 0.8, "mean_absolute_difference_in_changes_between_members_as_percent_of_their_mean_size": 7.7}, "RPBE against rev-vdW-DF2": {"on_each_member's_sign": {"agree": 2, "disagree": 0}, "on_each_pair's_order": {"agree": 0, "disagree": 0, "too_close_to_tell": 1}, "mean_difference": 0.065, "mean_absolute_difference_as_percent_of_the_mean_size": 9.8, "mean_absolute_difference_in_changes_between_members_as_percent_of_their_mean_size": 96.2}}}]}